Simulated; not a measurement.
{"formula": "Sb2S3", "space_group": "Pnma", "property": "the optical frequencies, with the atoms that move in each", "method": {"name": "lattice dynamics at Γ, starting from the crystal as relaxed in r²SCAN-L", "program": "VASP 6.6.1", "run_in": "r²SCAN-L", "as_run": ["VASP calculated the vibrations at Γ from displacements in r²SCAN-L, for the relaxed crystal."], "in_general": "The harmonic frequencies at the zone centre of the primitive cell are calculated in the ground state's own method and magnetic order, for a metal or an insulator. They leave out the longitudinal shift, anharmonicity and the rest of the zone, so they can't show that a crystal is stable. Against 15 or more crystals' measurements, r²SCAN's and HSE06's highest frequency was typically 2 or 3% off, more if soft. Our DFT code gives the force constants, or VASP the forces on displaced atoms, from which our own scripts take them. The scripts impose the crystal's symmetry and the acoustic sum rule, and find the modes."}, "notes": ["VASP calculated the vibrations at Γ from displacements in r²SCAN-L, for the relaxed crystal."], "values": {"lowest_optical_vibration_at_Γ_in_cm⁻¹": 20, "highest_vibration_at_Γ_without_the_longitudinal_shift_in_cm⁻¹": 340}, "structure": {"cell": {"a": 11.846, "b": 3.845, "c": 11.415}, "sites": [["Sb", "4c", 0.0346, 0.25, 0.1729], ["Sb", "4c", 0.3576, 0.25, 0.9659], ["S", "4c", 0.0477, 0.25, 0.6203], ["S", "4c", 0.1998, 0.25, 0.3115], ["S", "4c", 0.3751, 0.25, 0.5617]], "relaxed_in": "r²SCAN-L", "starting_structure": "a measured one from the Crystallography Open Database"}, "notes_on_the_results": {"notes": ["Optical vibrations at Γ in cm⁻¹, each with the element that has the largest share of its kinetic energy: 20 (84% Sb), 27 (69% Sb), 32 (98% Sb), 33 (98% Sb), 37 (73% Sb), 39 (89% Sb), 42 (83% Sb), 45 (85% Sb), 46 (84% Sb), 54 (70% Sb), 56 (87% Sb), 58 (88% Sb), 62 (74% Sb), 67 (81% Sb), 78 (68% Sb), 80 (78% Sb), 87 (64% Sb), 100 (83% Sb), 105 (73% S), 106 (82% Sb), 110 (82% S), 118 (63% S), 120 (83% Sb), 122 (75% Sb), 122 (70% S), 144 (92% S), 146 (87% S), 179 (100% S), 181 (98% S), 182 (96% S), 184 (96% S), 195 (96% S), 196 (95% S), 199 (100% S), 199 (100% S), 206 (86% S), 207 (87% S), 218 (88% S), 219 (88% S), 227 (91% S), 228 (92% S), 238 (81% S), 239 (81% S), 246 (85% S), 248 (85% S), 265 (86% S), 269 (86% S), 286 (83% S), 298 (81% S), 301 (88% S), 304 (85% S), 307 (88% S), 312 (83% S), 313 (86% S), 314 (85% S), 331 (79% S), 340 (79% S). In a polar crystal these are the transverse frequencies.", "Each element's frequency in cm⁻¹, if one of its atoms moved in every primitive cell, all in step, with the other atoms held, as a root mean square over sites and directions: Sb 122 and S 221. That leaves out the forces between an atom and its own copies, the nearest 3.8 Å away, so an atom that moved alone could be far faster. The root mean square of all the frequencies at Γ, with the three acoustic ones as zero, is 188 cm⁻¹."]}, "run_times": {"this_calculation": ["VASP, r²SCAN-L forces in one displaced cell for Γ phonons, 20 runs (20 atoms, 32 k-points): 5.2 to 10 min each on 16 vCPUs, summing to 2.5 h."]}}